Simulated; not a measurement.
{"formula": "PrScTeO6", "space_group": "P-31c", "property": "effective masses", "method": {"name": "r²SCAN without spin–orbit coupling or phonons, as the bare bands' conductivity masses, averaged over each edge's carriers at 300 K", "program": "Our DFT code and BoltzTraP2 26.3.1"}, "notes": ["A carrier's mass is the harmonic mean over directions.", "The distance to the next band is the least at one k-point, among the states within 0.1 eV of the edge.", "Real 4f levels, which are left out, can lie within the gap, and then take the place of a band edge.", "The remaining notes are on the crystal's structure and ground state.", "Pr is calculated as trivalent, with its 4f electrons held in the core, so their moment and levels are left out. Its PAW file is pslibrary's, regenerated with an added f projector that was set by agreement with VASP.", "Pr's filled 4f level can really lie above the anions' bands, and narrow the gap greatly.", "The gap in r²SCAN is usually too narrow, unless a real 4f level lies inside it.", "The ground state's values with spin–orbit coupling are our DFT code's without it, plus the changes that VASP finds in r²SCAN, since our DFT code can't add it with our PAW files that hold 4f electrons in the core."], "caution": "Some of these results are doubtful; see the notes after them.", "structure": {"cell": {"a": 5.34, "c": 10.131}, "sites": [["Pr", "2b", 0, 0, 0], ["Sc", "2c", "1/3", "2/3", 0.25], ["Te", "2d", "2/3", "1/3", 0.25], ["O", "12i", 0.025, 0.3795, 0.6427]], "relaxed_in": "r²SCAN", "starting_structure": "a calculated one from the Alexandria database"}, "values": {"electron_mass_mₑ": 0.98, "electron_masses_by_direction_mₑ": {"in the ab plane": 0.91, "along c": 1.1}, "electron_density_of_states_mass_mₑ": 1.2, "effective_density_of_conduction_states_at_300_K_per_cm3": 3.2e+19, "conduction_bottom_at": "Γ", "distance_to_the_next_conduction_band_eV": 0.2, "hole_mass_mₑ": 3.3, "hole_masses_by_direction_mₑ": {"in the ab plane": 3.1, "along c": 3.8}, "hole_density_of_states_mass_mₑ": 5.4, "effective_density_of_valence_states_at_300_K_per_cm3": 3.2e+20, "valence_top_at": "M", "distance_to_the_next_valence_band_eV": 0.04}, "ground_state": {"method": "r²SCAN", "program": "our DFT code", "energy_above_hull_meV_per_atom": 18, "magnetic_order_without_4f_moments": "none"}, "notes_on_the_results": {"on_the_method": {"known_error": "We have no test on bands as narrow as its holes', whose masses depend strongly on the functional, and whose real carriers often hop as small polarons."}}, "run_times": {"this_property": ["Our DFT code, r²SCAN single point with band energies (18 atoms, 48 k-points, bands at 35 k-points): 8 s on 4 vCPUs (AMD EPYC).", "Our DFT code, r²SCAN single point with band energies, 4 runs (18 atoms, 48 k-points): from 12 s (bands at 199 k-points) to 23 s (bands at 320 k-points) on 16 vCPUs (AMD EPYC), summing to 65 s.", "BoltzTraP2, band interpolation and Boltzmann transport (18 atoms, 8 bands, 401 irreducible k-points): 5 s on 4 vCPUs (Intel Xeon).", "Together these used 18 vCPU-minutes."]}}